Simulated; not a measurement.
{"formula": "Sr2Ti2Sb2OF2", "space_group": "I4/mmm", "property": "phonon-limited electrical resistivity", "method": {"name": "An attempt at harmonic phonons and their coupling to the electrons by linear response in r²SCAN, without spin–orbit coupling", "program": "dft", "known_error": "In our tests, several metals that have been made had an imaginary phonon in PBEsol, and of the 48 that didn't, three had one in r²SCAN."}, "notes": ["The run wasn't on the structure given, but on the one to which it relaxes again in r²SCAN without moments.", "The remaining notes are on the crystal's structure and ground state.", "Without a U, r²SCAN can turn an insulating oxide or halide with moments into a metal.", "r²SCAN can give a metal moments that are too large, or that the real one lacks, and can choose the wrong order."], "caution": "The crystal's structure or ground state is in some doubt; see the notes after the results.", "values": {"resistivity_300K_microohm_cm": null}, "structure": {"cell": {"a": 4.118, "c": 20.983}, "sites": [["Sr", "4e", 0, 0, 0.1838], ["Ti", "4c", 0, 0.5, 0], ["Sb", "4e", 0, 0, 0.4041], ["O", "2a", 0, 0, 0], ["F", "4d", 0, 0.5, 0.25]], "relaxed_in": "r²SCAN", "starting_structure": "a calculated one from the Materials Project"}, "ground_state": {"method": "r²SCAN", "program": "dft", "energy_above_hull_meV_per_atom": 0, "magnetic_order": "antiferromagnetic"}, "notes_on_the_results": {"notes": ["No value is given. The ground state has moments, which a run in PBEsol didn't keep, and this calculation is of the crystal without them.", "In r²SCAN it has an imaginary harmonic phonon, of 7.1i meV at q = (0.33, 0.33, 0) in the reciprocal axes of the cell that is given. The crystal may distort, or be held by its atoms' own motion, or the functional may be wrong. In that phonon, Ti has 97% of the atoms' mean square displacement. That displacement is 100% in the plane of a and b. Of the mean square motion between Ti and its nearest neighbours (O), nearly all is across the bonds. The run stops at the first phonon past about 2.5i meV, so any that it hadn't reached may be more strongly imaginary.", "The remaining notes are on the crystal's structure and ground state.", "In its magnetic order, a distortion strains the crystal by up to 0.6% and shifts atoms by up to 0.05 Å, which is averaged out in the structure that is given."]}, "run_times": {"this_property": ["r²SCAN single point, 2 runs (9 atoms): 9 s (64 k-points) and 17 s (576 k-points) on 4 vCPUs (AMD EPYC).", "r²SCAN relaxation (9 atoms, 243 k-points, 6 steps): 18 s on 4 vCPUs (AMD EPYC).", "r²SCAN DFPT electron–phonon coupling with its ground state, Boltzmann resistivity and Eliashberg equations, stopped early after an imaginary phonon (9 atoms, 243 k-points, 9-point q-mesh): 39 min on 60 vCPUs (Intel Xeon).", "Together these used 39 vCPU-hours."]}}